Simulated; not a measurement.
{"fragment": "Cl2", "formula": "Cl2", "face": "Co(0001)", "about": "Part of a network of reactions for the thermal atomic layer deposition of Co on itself. The slab was cut from the crystal at rev-vdW-DF2's lattice (a = 2.478, c = 4.003 Å), and is 6.0 Å thick, with its lowest 50% of atoms held. It's a magnet in rev-vdW-DF2, with up to 1.7 μB on an atom, and the learned potentials that proposed its structures take no spin. In rev-vdW-DF2's tests of this slab with Cl, CO and an adatom, a finer k-mesh than the energies' moved an energy of adsorption by up to 0.02 eV (1.2%), a wider cell (where the site was the same) by 0.01 eV (0.7%), and more held layers by 0.02 eV (0.9%), where the percentages are of those energies' mean size. r²SCAN+rVV10 makes the clean slab a stronger magnet than rev-vdW-DF2 does (1.80 μB an atom against 1.67), and can stand apart on it: counted from CH₄ and H₂, it puts a C atom 0.67 eV higher, against at most 0.13 on the pure metals without spin.", "method": "Plane-wave PAW DFT. rev-vdW-DF2 made the structures and vibrations, from starts that learned potentials proposed, and r²SCAN+rVV10, optB88-vdW and RPBE are single points on those structures. optB88-vdW is close kin to rev-vdW-DF2, so their agreement shows little, and RPBE has no dispersion, so it binds large fragments too weakly. A star marks what is adsorbed. Each fragment is alone in its cell on a clean face, where a film that grows is crowded and rough. Energies are electronic, with no zero-point energy unless they say so. The slab is Co64, with its lowest 32 atoms held, in a cell of 0.85 nm² by 20 Å, with a dipole correction. Its k-mesh is 2×2 shifted for structures and 3×3 shifted for energies, which are extrapolated from a Gaussian smearing of 0.2 eV. Each energy had a search for lower electronic states. rev-vdW-DF2's also tested for a magnet, and the other methods have spin only where it found one. Free molecules and solids were relaxed in rev-vdW-DF2 too, in cells and meshes of their own, and each method has one cutoff for them and the slab. Atoms count as bonded within 1.22 times the sum of their covalent radii plus 0.1 Å, and hollows of different stacking aren't told apart. Wavenumbers are with the slab held still, so by the reduced mass the stretch of a bond to one of its atoms is too low, by up to about half where that atom is much the lighter.", "search": "The learned potential PET-MAD relaxed 40 starts, which were made by docking it at random sites. Another learned potential relaxed 48 more starts. DFT relaxed 2 of the proposed structures.", "known_errors": ["Against 9 binding energies of H, O and small molecules on Ru, Rh and Ir, derived from measurements, the mean absolute error was 0.33 eV (29% of the mean size) in rev-vdW-DF2, 0.49 (43%) in r²SCAN+rVV10, 0.33 (29%) in optB88-vdW and 0.29 (25%) in RPBE. In rev-vdW-DF2, all of them were too strong. RPBE's error is mostly that of NH₃ and two alkanes, which it binds too weakly or not at all. In rev-vdW-DF2, 7 differences between them of over 0.2 eV (0.61 on average) were 25% off, and 100% had the right sign. So rev-vdW-DF2 missed our pass mark (0.2 eV and 25%, with differences under 50% off and 85% right in sign). Trends between faces are barely tested. No measured case had a halogen, a precursor or a large ligand, or was on Mo or a compound.", "A random 75 early fragments were searched again, about three times as hard and from another seed. In rev-vdW-DF2 that found a state over 0.1 eV lower (3% of a mean formation energy) in 6 of them, by at most 0.8 eV. The larger ones among them had had about 50 to 65 starts on PET-MAD, where later ones have 112."], "first_starts_that_became_something_else_on_PET-MAD": {"2 Cl*": 40}, "outcome": "No minimum was found in which it stays whole. In rev-vdW-DF2 the lowest of its starts relaxed to 2 Cl*.", "run_times": ["a search for a fragment's poses with the learned potential PET-MAD (66 atoms): 162 s on 16 vCPUs (AMD EPYC).", "relaxations with a learned potential, and not DFT (66 atoms): 22 s on one shared H100.", "rev-vdW-DF2 relaxation of a slab, 3 runs (64 to 66 atoms): 82 to 137 s each on 16 vCPUs (AMD EPYC, Intel Xeon).", "rev-vdW-DF2 single point on a slab, with a search for lower electronic states, 2 runs (64 atoms): 163 to 186 s each on 16 vCPUs (AMD EPYC, Intel Xeon).", "r²SCAN+rVV10 single point on a slab, with a search for lower electronic states (64 atoms): 273 s on 16 vCPUs (AMD EPYC).", "optB88-vdW single point on a slab, with a search for lower electronic states (64 atoms): 120 s on 16 vCPUs (AMD EPYC).", "RPBE single point on a slab, with a search for lower electronic states (64 atoms): 286 s on 16 vCPUs (Intel Xeon)."]}